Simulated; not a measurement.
{"formula": "InHfNbO6", "space_group": "P-31c", "property": "electric field gradients and quadrupole couplings", "method": {"name": "r²SCAN", "program": "dft", "known_error": "In our tests on 74 crystals, 83 quadrupole couplings of various elements lay typically 10% from the measured ones, and within 25% four times in five, though small ones can be far off."}, "notes": ["The gradients are for atoms at rest. Vzz is the tensor's principal value of largest size. A coupling is the size of eQVzz/h, for the isotope's tabulated quadrupole moment Q (Stone, IAEA, INDC(NDS)-0833, 2021).", "Spin–orbit coupling is left out, which can move the gradients at and beside In and Hf. In our tests it moved some heavy elements' by next to nothing, and Bi's in Bi₂Se₃ by over half.", "The remaining notes are on the crystal's structure and ground state.", "In a wide-gap oxide of Ti, V, Nb, Ta, Mo or W, the gap in r²SCAN is typically 0 to 15% below the measured edge of absorption, by our tests."], "values": {"sites": {"In": {"Vzz_1e21_V_per_m2": 1.43, "asymmetry": 0.0, "Vzz_axis": "along c", "isotope": "115In", "quadrupole_coupling_size_MHz": 26.7, "highest_NQR_line_MHz": 4.45}, "Hf": {"Vzz_1e21_V_per_m2": 16.9, "asymmetry": 0.0, "isotope": "177Hf", "quadrupole_coupling_size_MHz": 1378, "highest_NQR_line_MHz": 295}, "Nb": {"Vzz_1e21_V_per_m2": 4.9, "asymmetry": 0.0, "isotope": "93Nb", "quadrupole_coupling_size_MHz": 37.9, "highest_NQR_line_MHz": 6.31}, "O": {"Vzz_1e21_V_per_m2": 4.75, "asymmetry": 0.32, "isotope": "17O", "quadrupole_coupling_size_MHz": 2.94, "highest_NQR_line_MHz": 0.866}}}, "structure": {"cell": {"a": 5.307, "c": 9.1}, "sites": [["In", "2b", 0, 0, 0], ["Hf", "2c", "1/3", "2/3", 0.25], ["Nb", "2d", "2/3", "1/3", 0.25], ["O", "12i", 0.0124, 0.3535, 0.6331]], "relaxed_in": "r²SCAN", "starting_structure": "a calculated one from the Alexandria database"}, "ground_state": {"method": "r²SCAN", "program": "dft", "energy_above_hull_meV_per_atom": 101, "magnetic_order": "none"}, "notes_on_the_results": {"notes": ["By Löwdin's projections, In's p orbital along the axis of Vzz holds 0.37 electrons, and the two across it 0.38 each on average. These counts move charge from anions to cations, so they compare only between sites with like neighbours, and to about 0.03 electron. In our tests an imbalance of under 0.2 electron followed the gradient poorly."]}, "run_times": {"this_property": ["r²SCAN single point with electric field gradients (18 atoms, 196 k-points): 16 s on 4 vCPUs (AMD EPYC).", "r²SCAN single point (18 atoms, 196 k-points): 21 s on 4 vCPUs (AMD EPYC).", "Together these used 2.5 vCPU-minutes."]}}